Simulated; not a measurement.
{"formula": "CsAg5Cl8", "space_group": "P-1", "property": "refractive index and optical absorption", "method": {"name": "r²SCAN+rVV10 by independent particles, moved to HSE06's gap, without excitons, local fields, phonons or spin–orbit coupling", "program": "dft", "known_error": "We have no test on magnets, and in our tests on 54 other crystals with direct gaps over 1.2 eV, it missed the refractive index measured below the gap by 3% on average."}, "notes": ["The onsets share the error of HSE06's gap. We have no test on such magnets, and in our tests on 44 magnetic insulators of 3d metals HSE06 missed the measured gap by 0.7 eV on average.", "Coordinates of k are in the reciprocal axes of the conventional cell.", "The remaining notes are on the crystal's structure and ground state.", "r²SCAN+rVV10 can choose the wrong magnetic order, or give one to a crystal that really has none."], "caution": "Some of these results are doubtful; see the notes after them.", "values": {"refractive_index_at_long_wavelengths": 4.24, "electronic_permittivity": 19.8, "refractive_index_at_589_nm": 1.36, "refractive_index_at_589_nm_by_polarisation": {"at 54° from b": 0.81, "at 40° from c": 1.36, "at 34° from a": 1.92}, "birefringence_at_long_wavelengths": 3.227, "birefringence_at_589_nm": 1.109, "abbe_number": null, "onset_of_direct_absorption_at_1_per_μm_eV": 0.5, "onset_above_band_gap_eV": 0.18, "onset_of_direct_absorption_at_10_per_μm_eV": 0.51, "direct_absorption_at_589_nm_per_μm": 13, "efficiency_of_an_ideal_solar_cell_0.5_μm_thick_by_direct_absorption_percent": 5.8}, "structure": {"cell": {"a": 4.049, "b": 9.174, "c": 9.679, "alpha": 75.14, "beta": 77.9, "gamma": 85.89}, "sites": [["Cs", "1a", 0, 0, 0], ["Ag", "1e", 0.5, 0.5, 0], ["Ag", "2i", 0.1015, 0.4745, 0.6798], ["Ag", "2i", 0.2094, 0.8375, 0.5892], ["Cl", "2i", 0.1319, 0.673, 0.8451], ["Cl", "2i", 0.2918, 0.3354, 0.4778], ["Cl", "2i", 0.2936, -0.0011, 0.3281], ["Cl", "2i", 0.4542, 0.6803, 0.1587]], "relaxed_in": "r²SCAN+rVV10", "starting_structure": "a calculated one from the Alexandria database"}, "ground_state": {"method": "r²SCAN+rVV10", "program": "dft", "energy_above_hull_meV_per_atom": 39, "magnetic_order": "antiferromagnetic"}, "notes_on_the_results": {"notes": ["Every transition is moved up by 0.35 eV, which makes the least direct gap 0.50 eV, as in HSE06. The band gap in HSE06 is 0.32 eV, and without phonons nothing is absorbed between the two.", "The transition across r²SCAN+rVV10's least direct gap, at a point near k = (0.36, −0.03, 0.38), is weak: its Kane energy 2|p|²/m is 0.07 eV, as a mean over polarisations. No transition at that point up to 3.0 eV higher has a mean Kane energy of 1 eV. But absorption is strong just above that gap, so the transition across the least direct gap doesn't describe the edge.", "Up to 8 eV, the mean ε₂, smoothed by 0.1 eV, has peaks of 35 at 0.6 eV and 0.75 at 3.5 eV.", "Light of 589 nm lies above the direct gap, so the index there is the real part of a complex one, which we haven't tested and which can change fast with the wavelength. The mean index rises by 0.2339 from 656 to 486 nm, for an Abbe number of 1.5, which doesn't count, since the crystal absorbs at or near those wavelengths.", "The mean indices, the absorption, its onsets and the efficiency are from n and k averaged over the three principal polarisations, whose permittivities are the eigenvalues of the complex tensor. The electronic permittivity is the mean of those eigenvalues in the static limit, and so needn't be the mean index squared. At 589 nm the three polarisations have indices of 0.85, 1.31 and 1.92, and coefficients 4πk/λ of 25, 11 and 2.5 per μm. The principal polarisations aren't all linear here, so their indices differ from those of linear ones, which give the birefringence. Where the polarisations differ much, a real film or powder can be far from their mean, depending on its grains' size and orientation. Strong transitions at lower photon energies push at least one polarisation's ε₁ near or below zero there. Local fields and those transitions' lifetimes would move and weaken that resonance, so the values at this wavelength are only rough.", "Sunlight (AM1.5G) offers 68.7 mA/cm² above the band gap of 0.32 eV, of which a film 500 nm thick on a mirror, with no reflection at its front, absorbs 66.7 by direct transitions. With only the radiative loss of a perfect absorber with that gap, a film's efficiency would be 5.8%. That is as uncertain as the absorption near the edge.", "The shift exceeds the gap that it corrects, so the strength of the absorption near the edge is uncertain. Where that absorption is strong, the index is uncertain too, even at long wavelengths. In a magnet one shift for all transitions is crude, and those within an ion's own shell, which colour many such crystals, are missing.", "The remaining notes are on the crystal's structure and ground state.", "In r²SCAN+rVV10, a gap as narrow as this crystal's is often half the real one, or less."]}, "run_times": {"this_property": ["HSE06 single point with band energies, 2 runs (14 atoms, 20 k-points, spin-polarised): 49 s (bands at 7 k-points) and 90 s (bands at 13 k-points) on 16 vCPUs (AMD EPYC).", "PBEsol+U single point (14 atoms, 12 k-points, spin-polarised): 21 s on 4 vCPUs (Intel Xeon).", "HSE06 single point (14 atoms, 20 k-points, spin-polarised): 2.1 min on 16 vCPUs (Intel Xeon).", "r²SCAN+rVV10 single point with independent-particle optics (14 atoms, 288 k-points, 144-point k-mesh for the optics, 143 bands, k·p interpolation between the k-points, spin-polarised): 6.0 min on 16 vCPUs (Intel Xeon).", "r²SCAN+rVV10 single point with independent-particle optics (14 atoms, 288 k-points, 1 k-point for the optics, 18 empty bands, spin-polarised): 4.5 min on 16 vCPUs (Intel Xeon).", "Together these used 4.0 vCPU-hours."]}}